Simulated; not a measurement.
{"formula": "LaCo4Ge4", "space_group": "I4/m", "property": "magnetic ground state among collinear orders", "method": {"name": "r²SCAN", "program": "dft", "known_error": "On metals of V to Ni other than oxides and halides in our tests, it told rightly whether a magnet has a net moment or is an antiferromagnet in 82 of 96, made strong magnets' net moments 14% too large on average, and gave moments to 13 of 22 that have no magnetic order. Its competing phases and elements may have used any of our builds. Put on one zero, their energies agreed within 0.13 meV per atom in nine of ten, but about one magnetic run in fifty ended in another state."}, "notes": ["The moments are spins alone, and a site's is that within a sphere whose radius is about 0.4 of its atom's shortest bond.", "r²SCAN puts the magnetic metals Cr, Fe and Co too low in energy beside many of their compounds, so one that has been made can seem unstable, most of all where that element is among its competing phases.", "Plain r²SCAN's moments in the antiferromagnetic metals that we tested were about right where the measured ones are large, but 1 to 2 μB too high where those are about 2 μB or less. Plain r²SCAN also gives moments, small or large, to many metals that have no magnetic order."], "caution": "Some of these results are doubtful; see the notes after them.", "values": {"magnetic_order": "antiferromagnetic", "kind_of_order_is_decided_in_this_method": true, "net_moment_μB_per_formula_unit": 0.0, "site_moments_μB": {"Co": [1.02, -1.02]}, "list_of_orders": [{"order": "the ground state's order (spins opposed in none of the Co–Co pairs at 2.47 Å, none at 2.80 Å and all at 3.88 Å)", "energy_meV_per_magnetic_atom": -5.4}, {"order": "spins opposed in none of the Co–Co pairs at 2.47 Å, none at 2.80 Å and half at 3.88 Å", "energy_meV_per_magnetic_atom": -5.3}, {"order": "parallel spins", "energy_meV_per_magnetic_atom": 0}, {"order": "spins opposed in 1/4 of the Co–Co pairs at 2.47 Å, 1/4 at 2.80 Å and half at 3.88 Å", "energy_meV_per_magnetic_atom": 42}, {"order": "spins opposed in all of the Co–Co pairs at 2.47 Å, half at 2.80 Å and none at 3.88 Å", "energy_meV_per_magnetic_atom": 65}]}, "structure": {"cell": {"a": 7.994, "c": 4.395}, "sites": [["La", "2a", 0, 0, 0], ["Co", "8h", 0.1019, 0.3833, 0], ["Ge", "8h", 0.2114, 0.6539, 0]], "relaxed_in": "r²SCAN", "starting_structure": "a calculated one from the Alexandria database"}, "ground_state": {"method": "r²SCAN", "program": "dft", "energy_above_hull_meV_per_atom": 83}, "notes_on_the_results": {"notes": ["By their coarse meshes of k-points, the list's energies can be several meV off.", "Spins are parallel out to 2.81 Å, and opposed in all of the Co–Co pairs at 3.87 Å and in none at 4.39 Å. The spins form (100) layers 1.8 to 2.2 Å apart, two up and two down.", "This is the lowest state found from 13 collinear starts. The list's distances and energies, per Co, are from rougher runs with fewer k-points, on the structure relaxed from parallel spins. With the two compared states relaxed and with the full k-points, this state lies 7.1 meV per Co below parallel spins. The list leaves out further states, from +63 up."]}}